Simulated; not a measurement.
{"formula": "NaCr(SO4)2", "space_group": "P-3", "property": "refractive index and optical absorption", "method": {"name": "r²SCAN+U by independent particles, moved to HSE06's gap, without excitons, local fields, phonons or spin–orbit coupling", "program": "dft", "known_error": "We have no test on magnets, and in our tests on 54 other crystals with direct gaps over 1.2 eV, it missed the refractive index measured below the gap by 3% on average."}, "notes": ["In a magnet one shift for all transitions is crude, and those within an ion's own shell, which colour many such crystals, are missing.", "The onsets share the error of HSE06's gap. In our tests on 44 magnetic insulators of 3d metals, HSE06 missed the measured gap, mostly an edge of absorption, by 0.7 eV on average, and was usually too wide.", "Coordinates of k are in the reciprocal axes of the conventional cell.", "The remaining notes are on the crystal's structure and ground state.", "In our tests on oxides, the gap in r²SCAN with a U missed measured ones by 0.5 eV on average, and was about as often too wide as too narrow.", "r²SCAN+U can choose the wrong magnetic order, or give one to a crystal that really has none."], "caution": "The crystal's structure or ground state is in some doubt; see the notes after the results.", "structure": {"cell": {"a": 4.733, "c": 7.417}, "sites": [["Na", "1a", 0, 0, 0], ["Cr", "1b", 0, 0, 0.5], ["S", "2d", "1/3", "2/3", 0.27], ["O", "2d", "1/3", "2/3", 0.0751], ["O", "6g", 0.0564, 0.3545, 0.3379]], "relaxed_in": "r²SCAN+U (U = 1 eV on Cr)", "starting_structure": "a calculated one from the Alexandria database"}, "values": {"refractive_index_at_long_wavelengths": 1.68, "electronic_permittivity": 2.82, "refractive_index_at_589_nm": 1.7, "refractive_index_at_589_nm_by_polarisation": {"across c": 1.7, "along c": 1.71}, "birefringence_at_long_wavelengths": 0.016, "birefringence_at_589_nm": 0.017, "abbe_number": 46, "onset_of_direct_absorption_at_1_per_μm_eV": 5.09, "onset_above_band_gap_eV": 0.07, "onset_of_direct_absorption_at_10_per_μm_eV": 5.36, "direct_absorption_at_589_nm_per_μm": 0, "efficiency_of_an_ideal_solar_cell_0.5_μm_thick_by_direct_absorption_percent": 0.0}, "ground_state": {"method": "r²SCAN+U", "program": "dft", "energy_above_hull_meV_per_atom": 23, "magnetic_order": "ferromagnetic", "kind_of_order_is_decided_in_this_method": false}, "notes_on_the_results": {"notes": ["Every transition is moved up by 1.56 eV, which makes the least direct gap 5.08 eV, as in HSE06. The band gap in HSE06 is 5.02 eV, and without phonons nothing is absorbed between the two.", "The transition across r²SCAN+U's least direct gap, at a point near k = (0.49, −0.38, 0.29), is weak: its Kane energy 2|p|²/m is 0.02 eV, as a mean over polarisations (0.02 across c and 0.01 along c). No transition at that point up to 3.0 eV higher has a mean Kane energy of 1 eV.", "The polarisations' onsets lie close together: their spread, from where one reaches 1 per μm to where all do, is 0.01 eV.", "Up to 12 eV, the mean ε₂, smoothed by 0.1 eV, has 5 peaks, of which the lowest in energy and the most prominent are 0.77 at 5.4 eV, 1.4 at 6.1 eV, 2.1 at 7.2 eV and 1.9 at 9.2 eV.", "The remaining notes are on the crystal's structure and ground state.", "The crystal lies 23 meV per atom above another structure of this formula, one from the Materials Project in space group C2/m.", "The magnetic order is undecided, since the lowest states are too close to rank with confidence."]}, "run_times": {"this_property": ["HSE06 single point with band energies (12 atoms, 48 k-points, bands at 5 k-points, spin-polarised): 25 s on 16 vCPUs (Intel Xeon).", "r²SCAN+U single point with independent-particle optics (12 atoms, 8×8×8 k-mesh, 82 bands, k·p interpolation between the k-points, spin-polarised): 41 s on 16 vCPUs (Intel Xeon).", "r²SCAN+U single point with independent-particle optics (12 atoms, 8×8×8 k-mesh, 1 k-point for the optics, 26 empty bands, spin-polarised): 39 s on 16 vCPUs (Intel Xeon).", "Together these used 28 vCPU-minutes."]}}